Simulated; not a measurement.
{"formula": "Lu2Pd2O7", "space_group": "Fd-3m", "property": "electric field gradients and quadrupole couplings", "method": {"name": "r²SCAN", "program": "dft", "known_error": "In our tests on 74 crystals, 83 quadrupole couplings of various elements lay typically 10% from the measured ones, and within 25% four times in five, though small ones can be far off."}, "notes": ["The gradients are for atoms at rest. Vzz is the tensor's principal value of largest size. A coupling is the size of eQVzz/h, for the isotope's tabulated quadrupole moment Q (Stone, IAEA, INDC(NDS)-0833, 2021). A site's number counts its element's sites in the structure's order.", "Spin–orbit coupling is left out, which can move the gradients at and beside Lu. In our tests it moved some heavy elements' by next to nothing, and Bi's in Bi₂Se₃ by over half.", "The remaining notes are on the crystal's structure and ground state.", "In our tests on compounds of Rh, Ir, Pd, Pt or Au with oxygen or a halogen, the gap in r²SCAN was typically 30 to 50% narrower than HSE06's, which may itself be too wide."], "caution": "Some of these results are doubtful; see the notes after them.", "values": {"sites": {"Lu": {"Vzz_1e21_V_per_m2": -21.3, "asymmetry": 0.0, "isotope": "175Lu", "quadrupole_coupling_size_MHz": 1797, "highest_NQR_line_MHz": 385}, "Pd": {"Vzz_1e21_V_per_m2": null}, "O1": {"Vzz_1e21_V_per_m2": 0.0}, "O2": {"Vzz_1e21_V_per_m2": -12.0, "asymmetry": 0.86, "Vzz_axis": "along ⟨110⟩", "isotope": "17O", "quadrupole_coupling_size_MHz": 7.4, "highest_NQR_line_MHz": 2.0}}}, "structure": {"origin_choice": 2, "cell": {"a": 10.034}, "sites": [["Lu", "16c", 0, 0, 0], ["Pd", "16d", 0.5, 0.5, 0.5], ["O", "8a", 0.125, 0.125, 0.125], ["O", "48f", 0.409, 0.125, 0.125]], "relaxed_in": "r²SCAN", "starting_structure": "a guess, made by putting other elements into another crystal's structure, and relaxing or resizing it with learned potentials"}, "ground_state": {"method": "r²SCAN", "program": "dft", "energy_above_hull_meV_per_atom": 0, "magnetic_order": "none"}, "notes_on_the_results": {"notes": ["In 10²¹ V/m², Vzz comes out as +2.7 (asymmetry 0.00) at Pd. That isn't given as a value, since it's what is left of large parts that cancel, on which our codes have disagreed.", "By Löwdin's projections, O2's p orbital along the axis of Vzz holds 1.82 electrons, and the two across it 1.54 each on average. These counts move charge from anions to cations, so they compare only between sites with like neighbours, and to about 0.03 electron. In our tests such counts followed large changes of a gradient, but not always those of about 10%.", "Where the asymmetry is near 1, Vzz's sign and axis say little."]}, "run_times": {"this_property": ["r²SCAN single point with electric field gradients (22 atoms, 6×6×6 k-mesh): 11 s on 4 vCPUs (Intel Xeon).", "r²SCAN single point (22 atoms, 6×6×6 k-mesh): 15 s on 4 vCPUs (Intel Xeon).", "Together these used 1.7 vCPU-minutes."]}}